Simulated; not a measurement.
{"formula": "AgAlSeS", "space_group": "Cc", "property": "point defect", "of": {"defect": "Nd on Ag's site"}, "method": {"name": "r²SCAN supercell at one k-point, searched from several starting structures in PBEsol, corrected for its size, and set against HSE06's band edges, with the 4f electrons of Nd held in the core, as many as Nd³⁺ has", "program": "VASP 6.6.1, with our DFT code for the band edges and the permittivity, and pydefect 0.10.1 for the correction", "known_error": "This sort of defect wasn't checked systematically, but donors' levels deeper than 0.1 eV were 0.4 eV from measured ones on average, and anion vacancies' 0.6 eV; any level at which the 4f shell of Nd gains or loses an electron is missing, and so is any charge that needs one; formation energies were 0.5 eV off for Schottky and Frenkel pairs, nearly all in halides, and a like calculation of neutral oxygen vacancies was 0.8 eV off."}, "notes": ["Charges from +2 to −4 were calculated, in a supercell of 48 atoms whose images lie 10.7 Å apart. There, at one mean-value k-point, away from Γ, VASP relaxed 29 defect structures with PBEsol, and then, with r²SCAN, the best at each charge that the defect held. A relaxation stops, often at its first step in the second functional, once it is predicted to gain under 4 meV more in the first or 8 meV in the second, and that gain is counted. One that runs out of steps may have up to 50 meV left. The size correction (after Kumagai and Oba) uses a static permittivity of 7.8 to 8.3 by axis.", "Only the nearest neighbours are listed, so longer bonds may be left out.", "The remaining notes are on the crystal's structure and ground state.", "r²SCAN puts Cu's and Ag's filled d levels too high, so such a compound's gap is typically 0.6 to 1.1 eV too narrow, and can close."], "caution": "Some of these results are doubtful; see the notes after them.", "structure": {"cell": {"a": 8.291, "b": 8.303, "c": 6.677, "beta": 127.36}, "sites": [["Ag", "4a", 0, 0.1414, 0], ["Al", "4a", 0.016, 0.3799, 0.5011], ["Se", "4a", 0.1545, 0.1399, 0.747], ["S", "4a", 0.1173, 0.4013, 0.2543]], "relaxed_in": "r²SCAN", "starting_structure": "a calculated one, made by putting other elements into a structure from the Materials Project or the Crystallography Open Database and relaxing it with the learned potential PET-OMat"}, "values": {"stable_charges": null, "transition_levels": null, "formation_energy_with_fermi_level_at_valence_band_top_eV": null, "formation_energy_with_fermi_level_in_mid_gap_eV": null}, "ground_state": {"method": "r²SCAN", "program": "our DFT code", "energy_above_hull_meV_per_atom": 4, "magnetic_order": "none"}, "notes_on_the_results": {"notes": ["The band edges are HSE06's, by our DFT code, 2.7 eV apart. Aligned by the mean electrostatic potential, HSE06's valence-band top lies 0.47 eV below r²SCAN's, and its conduction-band bottom 0.11 eV above r²SCAN's, whose gap is 2.10 eV with the supercell's settings. Unless it is said below, a deep level stays put while those edges move, so its depth changes by that edge's shift.", "The defect's levels aren't settled, since at a charge of −2, −3 and −4 the whole cell rearranged. Started from the same rearrangement, the perfect supercell gains nothing that matters in PBEsol, so the rearrangement is the defect's own, and reaches too far for this cell.", "The study goes on without counting those runs of the defect, so none of the numbers below is settled. That leaves no calculated state at a charge of −3 and −4, though one there may be stable. It may lie far lower, so any formation energy below may be far too high, and any charge beyond those that were calculated is a guess. As the Fermi level rises through the gap, the defect's charge goes from +2 to +1, then 0. (+2/+1) lies 1.77 eV above the valence-band top and 0.91 eV below the conduction-band bottom: its electron traps itself on a single Nd (one with 2 S and 3 Se neighbours). That comes from the closed shell's own orbital, counted from the band edge, which avoids the self-interaction that spreads such a carrier. This level moves with that edge, so HSE06's shift is no part of its depth. (+1/0) isn't settled: it comes out 2.56 eV above the valence-band top and 0.12 eV below the conduction-band bottom, but would move towards the trapped electron's level by as much as that one is too deep. The crossing (+2/0) doesn't depend on that, and lies 2.17 eV above the valence-band top.", "At a charge of +2, it has 2 S at 2.74 Å and 2 Se at 2.84 to 2.96 Å, where Ag had 2 S at 2.55 Å and 2 Se at 2.68 Å, and lies 0.5 Å off the site. At a charge of 0, it has 2 S at 2.68 to 2.86 Å, 2 Se at 2.89 Å and 1 Ag at 2.90 Å, where Ag had 2 S at 2.55 Å and 2 Se at 2.68 Å, and lies 0.5 Å off the site, and one Ag atom has moved 1.6 Å towards the defect's site. At a charge of +1 the defect has the trapped electron. 76% of its orbital is on one Nd. The Nd's 2 bonds to S, of 2.74 Å, lengthen by between 0.02 and 0.17 Å, and its 3 bonds to Se, of 2.84 to 3.61 Å, change by between −0.25 and +0.05 Å. The Nd moves 0.36 Å relative to those neighbours.", "Formation energy, not settled: 2.25 eV with the Fermi level in mid-gap (−0.43 eV at the valence-band top and 3.90 eV at the conduction-band bottom), under the conditions of growth that favour the defect most, with chemical potentials, counted from the elements at 0 K, of −4.59 eV for Nd and 0.00 eV for Ag, in equilibrium with elemental Ag, solid AgAlS₂ from the Materials Project, solid Al₂S₃ from the Materials Project and solid Nd₃Al₅S₁₂ from OQMD. Where the energy is below zero, the defect would form until it had moved the Fermi level. These energies put the crystal 4 meV per atom above its competing phases of other formulas, which is within the functional's error, so it is taken as level with them, which narrows the chemical potentials' range or fixes them.", "At a charge of +1 the defect can capture a hole from the valence-band top, which frees 1.77 eV. Its luminescence isn't settled, since its levels aren't, so these numbers are only for information. The atoms then move, by 7.0 amu^½ Å in mass-weighted distance, and give 0.28 eV to phonons, so the emission peaks at 1.49 eV. Of that relaxation, 0.09 eV is the correction for the cell's size, mostly for the ions' polarisation beyond it. The motion and its forces are only those within the cell. By the forces that set off that motion, the phonons' mean energy is 27 meV, and so the Huang–Rhys factor is 10. That makes the band 0.21 eV wide at half its height in the cold, and 0.30 eV at 300 K. The two states' parabolas cross 2.0 eV up, which is the classical barrier to capture without light. Any error in HSE06's gap passes into these energies.", "At a charge of 0, −2 and −4 at least one starting structure didn't settle, or rearranged the whole cell, and is left out. The 4f electrons of Nd are held in the core, so any band edge, level or trapping that they would bring is left out.", "These further numbers aren't settled. States at a charge of −2, −3 and −4 aren't counted, since the whole cell rearranged. If they are counted, then by r²SCAN's own states, at +2, +1, 0, −1, −2, −3 and −4, without the trapped one, the uncounted state at a charge of −2 misses being stable by 0.45 eV, the uncounted state at a charge of −3 misses being stable by 1.89 eV and the uncounted state at a charge of −4 misses being stable by 2.35 eV."]}, "run_times": {"this_property": ["Our DFT code, r²SCAN single point (8 atoms, 60 k-points): 10 s on 4 vCPUs (AMD EPYC).", "Our DFT code, HSE06 single point with band energies (8 atoms, 60 k-points, bands at 3 k-points): 54 s on 16 vCPUs (AMD EPYC).", "Our DFT code, r²SCAN single point with band energies (8 atoms, 5×5×5 k-mesh, bands at 4 k-points): 14 s on 4 vCPUs (AMD EPYC).", "Our DFT code, r²SCAN DFPT Γ-point phonons, permittivity and Born charges with their ground state (8 atoms, 80 k-points, further k-points of its own for the field's response): 42 s on 16 vCPUs (AMD EPYC).", "pydefect, finite-size charge corrections, 42 runs: 2 to 5 s each on 4 vCPUs (AMD EPYC), summing to 2.1 min.", "Its runs, timed or not, include those on the perfect crystal, and any on an element, but not those behind its hull of competing phases."]}}